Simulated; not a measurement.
{"formula": "Hf2ZrZnN", "space_group": "Cmcm", "property": "relaxed structure and formation energy", "method": {"name": "r²SCAN", "program": "dft", "known_error": "On compounds other than oxides and halides in our tests, it missed measured formation enthalpies by 0.06 eV per atom and volumes by 1.6% on average. Its competing phases and elements may have used any of our builds. Put on one zero, their energies agreed within 0.13 meV per atom in nine of ten, but about one magnetic run in fifty ended in another state."}, "notes": ["A learned potential took the relaxation's first steps, and DFT finished it. No distortion of lower symmetry was looked for, except any that an order of spins or orbitals brings, so the crystal may be unstable against one.", "The values with spin–orbit coupling rest on a further run, with no atom moved. All the others leave it out.", "The hull is built from a list of measured and predicted phases of these elements, in the same method. Most of those were relaxed by a learned potential and then loosely by DFT, which in a few left the potential's cell as it was.", "In our tests the cohesive energies of 22 transition metals missed by 0.4 eV per atom on average, and a compound carries its elements' errors in proportion.", "The states at the Fermi level are averaged over about 0.1 eV.", "Our list of phases has no other structure of this formula, so none was compared."], "values": {"formation_energy_eV_per_atom": -0.987, "energy_above_hull_meV_per_atom": 3, "cohesive_energy_eV_per_atom": 5.92, "band_gap_eV": 0.0, "states_at_fermi_level_per_eV_per_atom": 0.68, "unenhanced_sommerfeld_coefficient_mJ_per_K2_per_mol_of_atoms": 1.6, "density_g_per_cm3": 10.59, "volume_Å3_per_atom": 16.54, "magnetic_order": "none", "formation_energy_with_spin_orbit_eV_per_atom": -0.987, "band_gap_with_spin_orbit_eV": 0.0, "states_at_fermi_level_with_spin_orbit_per_eV_per_atom": 0.68, "dimensions_of_bonding": 3, "is_polar": false, "nearest_neighbours_Å": {"Hf–N": 2.24, "Zr–N": 2.28, "Zr–Zn": 2.79}, "neighbours": {"Hf": "2 N at 2.24 Å (96° apart), 3 Zn (2 at 2.81 and 1 at 2.95 Å), 6 Hf at 3.00 to 3.61 Å and 4 Zr (2 at 3.16 and 2 at 3.23 Å)", "Zr": "2 N at 2.28 Å (152° apart), 3 Zn (2 at 2.79 and 1 at 3.37 Å), 8 Hf (4 at 3.16 and 4 at 3.23 Å) and 2 Zr at 3.32 Å", "Zn": "3 Zr (2 at 2.79 and 1 at 3.37 Å), 6 Hf (4 at 2.81 and 2 at 2.95 Å) and 2 Zn at 3.32 Å", "N": "4 Hf at 2.24 Å and 2 Zr at 2.28 Å [NHf₄Zr₂ octahedron, angles 84 to 96°]"}, "lowest_mixture_of_other_formulas": [{"formula": "Hf3ZnN", "space_group": "Cmcm", "share_of_atoms": 0.667, "formation_energy_eV_per_atom": -0.98, "structure_is_from": "the Materials Project"}, {"formula": "Zr3ZnN", "space_group": "Cmcm", "share_of_atoms": 0.333, "formation_energy_eV_per_atom": -1.012, "structure_is_from": "the Materials Project"}], "energy_above_that_mixture_meV_per_atom": 3}, "structure": {"cell": {"a": 3.325, "b": 11.238, "c": 8.856}, "sites": [["Hf", "8f", 0, 0.3716, 0.0463], ["Zr", "4c", 0, 0.049, 0.25], ["Zn", "4c", 0, 0.7488, 0.25], ["N", "4a", 0, 0, 0]], "relaxed_in": "r²SCAN", "before_relaxation": {"source": "a calculated one, made by putting other elements into a structure from the Materials Project or the Crystallography Open Database and relaxing it with the learned potential PET-OMat", "space_group": "Cmcm", "cell": {"a": 3.323, "b": 11.306, "c": 8.908}, "sites": [["Hf", "8f", 0, 0.3732, 0.0478], ["Zr", "4c", 0, 0.0503, 0.25], ["Zn", "4c", 0, 0.7499, 0.25], ["N", "4a", 0, 0, 0]]}}, "notes_on_the_results": {"notes": ["The formation energy is relative to hcp Hf, ω-Zr (lower in r²SCAN than its usual form), hcp Zn and N₂ molecules.", "No lower state came from starting with parallel or opposed spins."]}, "run_times": {"relaxation_and_ground_state": ["r²SCAN single point, 8 runs (10 atoms): from 13 s (192 k-points, light settings) to 35 s (192 k-points, spin-polarised, light settings) on 4 vCPUs (AMD EPYC), summing to 3.3 min.", "r²SCAN single point, 3 runs (spin-polarised, light settings): from 11 s (10 atoms, 192 k-points) to 23 s (20 atoms, 96 k-points) on 16 vCPUs (AMD EPYC), summing to 55 s.", "r²SCAN relaxation, 2 runs (10 atoms): 13 s (288 k-points, 5 steps) and 16 s (600 k-points, 4 steps) on 16 vCPUs (AMD EPYC).", "r²SCAN single point with band energies (10 atoms, 288 k-points, bands at 238 k-points): 16 s on 16 vCPUs (AMD EPYC).", "r²SCAN single point with density of states (10 atoms, 108 k-points, 864-point k-mesh for the density of states): 11 s on 16 vCPUs (AMD EPYC).", "r²SCAN+SOC single point with density of states (10 atoms, 108 k-points, 864-point k-mesh for the density of states): 34 s on 16 vCPUs (AMD EPYC).", "Together these used 52 vCPU-minutes."]}}